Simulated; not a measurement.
{"step": "SiH2F2* → SiHF2* + H*", "face": "PtSi(011)", "about": "Part of a network of reactions for the thermal atomic layer deposition of PtSi on itself. The slab was cut from the crystal at rev-vdW-DF2's lattice (a = 5.657, b = 3.626, c = 5.967 Å), and is 8.2 Å thick, with its lowest 50% of atoms held and Si outermost. In rev-vdW-DF2 it had the lowest surface energy of 37 endings of 9 low-index faces that aren't polar, each in its smallest cell, at chemical potentials midway between those of the film's equilibria with its two neighbouring solids. In rev-vdW-DF2's tests of this slab with Cl, CO and an adatom, a finer k-mesh than the energies' moved an energy of adsorption by up to 0.02 eV (1.4%), and more held layers by 0.11 eV (9.7%), where the percentages are of those energies' mean size.", "method": "Plane-wave PAW DFT in our DFT code. rev-vdW-DF2 made the structures and vibrations, from starts that learned potentials proposed, and r²SCAN+rVV10, optB88-vdW and RPBE are single points on those structures. optB88-vdW is close kin to rev-vdW-DF2, so their agreement shows little, and RPBE has no dispersion, so it binds large fragments too weakly. A star marks what is adsorbed. Each fragment is alone in its cell on a clean face, where a film that grows is crowded and rough. Energies are electronic, with no zero-point energy unless they say so. The slab is Pt48Si48, with its lowest 48 atoms held, in a cell of 1.58 nm² by 27.5 Å, with a dipole correction. Its k-mesh is 2×2 shifted for structures and 2×2 shifted for energies, which are extrapolated from a Gaussian smearing of 0.2 eV. Each energy had a search for lower electronic states. rev-vdW-DF2's also tested for a magnet, and the other methods have spin only where it found one. Wavenumbers are with the slab held still, so by the reduced mass the stretch of a bond to one of its atoms is too low, by up to about half where that atom is much the lighter. Reactants and products are each at their lowest found, and apart, from runs that aren't among those timed here. For a metal complex that any cycle doses, a whole silane, H2, O2, O3 and N2O, that is only among the forms in which it lands from the gas. Free molecules and solids were relaxed in rev-vdW-DF2 too, in cells and meshes of their own, and each method has one cutoff for them and the slab. Atoms count as bonded within 1.22 times the sum of their covalent radii plus 0.1 Å, and hollows of different stacking aren't told apart.", "search": "The learned potential PET-MAD began 18 scans and 40 guesses with the bonds half made, and refined the lowest, which it also tried at 24 other places. Another learned potential climbed from 32 copies of the lowest tops. DFT tried 4 of the lowest paths, and a lower one may exist. Moves between sites and conformers are taken to be faster than the step. One calculator jumped between all these structures, which is the likely cause of any warning on its trajectory's energy.", "known_errors": ["Against 15 barriers of small molecules on Ru, Rh, Ir and NiAl, derived from measurements (three are those of functionals that match molecular beams, one of them RPBE), the mean absolute error was 0.41 eV (46% of the mean size) in rev-vdW-DF2, 0.50 (55%) in r²SCAN+rVV10, 0.35 (39%) in optB88-vdW and 0.16 (18%) in RPBE. On average rev-vdW-DF2 put the 7 from the gas 0.56 eV (77%) too low, the 5 splittings on the surface 0.29 eV (31%) too low and the 3 recombinations 0.28 eV (22%) too high. In rev-vdW-DF2, 29 differences between them of over 0.2 eV (0.87 on average) were 58% off, and 86% had the right sign. So rev-vdW-DF2 missed our pass mark (0.2 eV and 25%, with differences under 50% off and 85% right in sign). RPBE met it. Trends between faces are barely tested. No measured case had a halogen, a precursor or a large ligand, or was on Mo or a silicide.", "A random 162 steps were searched again on PET-MAD alone, about three times as hard and from another seed. In rev-vdW-DF2 its top was over 0.1 eV lower (about 14% of a typical barrier) in 24, and that much higher in 11. Only 10 of the lower ones were converged saddles that lead to the products, and those were at most 0.5 eV lower.", "As a test of the program alone, VASP made r²SCAN+rVV10 single points on the same structures for 1099 steps of smaller fragments without spin. Its barriers differed from our DFT code's by a mean 0.004 eV (0.6% of their mean size), and by at most 0.03."], "outcome": "The top is a saddle that was converged on DFT's forces, with a negative curvature along its mode. DFT relaxations from its two sides gave the structures before and after it. Those could stop at 0.05 eV/Å, so either may be a shelf and no true minimum.", "top_above_the_reactants_eV": {"rev-vdW-DF2": 0.37, "r²SCAN+rVV10": 0.31, "optB88-vdW": 0.45, "RPBE": 0.34, "range": "0.14 eV, 38% of their mean size (0.14 eV without RPBE)"}, "top_above_the_free_molecule_eV": {"rev-vdW-DF2": 0.13, "r²SCAN+rVV10": 0.03, "optB88-vdW": 0.14, "RPBE": 0.46, "range": "0.43 eV, 226% of their mean size (0.11 eV without RPBE)", "signs": "too near zero to tell"}, "reaction_energy_eV": {"rev-vdW-DF2": -1.23, "r²SCAN+rVV10": -1.52, "optB88-vdW": -1.17, "RPBE": -1.21, "range": "0.35 eV, 27% of their mean size (0.35 eV without RPBE)", "signs": "agree"}, "rates": {"about": "By transition-state theory, at kT/h over the highest in free energy of the top and the two sides, with no tunnelling, diffusion or count of equivalent paths. Where two fragments meet, a constant is per site, and is to be multiplied by both coverages. The adsorbate's atoms vibrate harmonically on a rigid slab, with imaginary modes and those under 50 cm⁻¹ raised to that, which understates the entropy of what is loosely bound.", "°C": [200, 300, 400], "forward": {"rev-vdW-DF2_zero_point_change_to_the_top_eV": -0.08, "rev-vdW-DF2_prefactor_over_the_top_at_300_°C_per_s": "3.0e+11", "log10_rate_constant_per_s": {"rev-vdW-DF2": [8.5, 9.0, 9.4], "r²SCAN+rVV10": [9.1, 9.5, 9.8], "optB88-vdW": [7.6, 8.3, 8.8], "RPBE": [8.8, 9.3, 9.6], "range": [1.5, 1.2, 1.0], "range_without_RPBE": [1.5, 1.2, 1.0]}}, "backward": {"rev-vdW-DF2_zero_point_change_to_the_top_eV": -0.07, "rev-vdW-DF2_prefactor_over_the_top_at_300_°C_per_s": "4.7e+12", "log10_rate_constant_per_s": {"rev-vdW-DF2": [-3.6, -0.7, 1.3], "r²SCAN+rVV10": [-6.1, -2.8, -0.5], "optB88-vdW": [-3.9, -1.0, 1.1], "RPBE": [-3.1, -0.3, 1.6], "range": [3.0, 2.5, 2.1], "range_without_RPBE": [2.5, 2.1, 1.8]}}, "from_the_gas": {"about": "Of an ideal gas that is trapped at every collision, and then either leaves or takes this step, on 15 sites a nm².", "collisions_per_site_and_s_at_10_Pa": [9800.0, 8900.0, 8200.0], "log10_chance_per_collision": {"rev-vdW-DF2": [-4.6, -4.3, -4.0], "r²SCAN+rVV10": [-3.5, -3.4, -3.3], "optB88-vdW": [-4.7, -4.3, -4.1], "RPBE": [-8.0, -7.1, -6.5], "range": [4.5, 3.7, 3.2], "range_without_RPBE": [1.2, 0.9, 0.8]}}}, "in_rev-vdW-DF2": {"apart": {"SiH2F2*": "no bond to the slab", "SiHF2*": "Si to 1 Si", "H*": "H to 1 Si"}, "along_the_path": {"before": {"eV_against_the_top_on_the_structures_mesh": -0.29, "parting_Si2–H4_Å": 1.49, "bonded": "no bond to the slab"}, "top": {"eV_against_the_top_on_the_structures_mesh": 0.0, "parting_Si2–H4_Å": 1.68, "bonded": "Si to 1 Si; H to 1 Si"}, "after": {"eV_against_the_top_on_the_structures_mesh": -1.58, "parting_Si2–H4_Å": 4.11, "bonded": "Si to 1 Si; H to 1 Si"}}, "at_the_top": {"bonds_to_the_slab_Å": {"Si2–Si(s)": [2.73], "H4–Si(s)": [1.8]}, "own_bonds_Å": {"F1–Si2": 1.61, "Si2–H3": 1.49, "Si2–H4": 1.68, "Si2–F5": 1.62}, "bader_charge_e": -0.24, "bader_charges_e": {"F1": -0.86, "Si2": 2.63, "H3": -0.64, "H4": -0.54, "F5": -0.84}, "work_function_eV": {"clean": 5.07, "with_it": 5.48}, "largest_move_of_a_slab_atom_Å": 0.16, "wavenumbers_cm-1": "181i 21 34 61 149 237 288 421 686 780 794 830 854 1252 2157", "structure_Å": "F1 0.00 0.00 3.00; Si2 -1.32 -0.80 2.53; H3 -2.56 0.00 2.66; H4 -1.35 -2.09 1.45; F5 -1.44 -1.90 3.71; Si(s) -0.74 0.12 0.03; Si(s) -1.85 -2.99 -0.02"}}, "notes": ["SiH2F2* is taken as it lands from the gas, with no full bond from its Si to the slab. A form with one may be much lower, and may be the one in which it lands on another face.", "In RPBE the reactant lies above the free molecule at this structure, so that method's rates here mean little."], "run_times": ["a search for a fragment's poses with the learned potential PET-MAD (101 atoms): 452 s on 16 vCPUs (AMD EPYC).", "a search for a step's saddles with the learned potential PET-MAD (101 atoms): 2,292 s on 16 vCPUs (Intel Xeon).", "rev-vdW-DF2 search for a saddle and its ends in our DFT code, with the learned potential PET-MAD choosing the steps, 2 runs (101 atoms): 1,040 to 3,361 s each on 16 vCPUs (AMD EPYC, Intel Xeon).", "rev-vdW-DF2 relaxation of a slab in our DFT code (96 atoms): 43 s on 16 vCPUs (AMD EPYC).", "rev-vdW-DF2 single point on a slab in our DFT code, with a search for lower electronic states, 3 runs (96 to 101 atoms): 36 to 480 s each on 16 vCPUs (AMD EPYC, Intel Xeon).", "r²SCAN+rVV10 single point on a slab in our DFT code, with a search for lower electronic states, 2 runs (96 to 101 atoms): 139 to 400 s each on 16 vCPUs (AMD EPYC, Intel Xeon).", "optB88-vdW single point on a slab in our DFT code, with a search for lower electronic states, 2 runs (96 to 101 atoms): 39 to 110 s each on 16 vCPUs (AMD EPYC, Intel Xeon).", "RPBE single point on a slab in our DFT code, with a search for lower electronic states, 2 runs (96 to 101 atoms): 25 to 64 s each on 16 vCPUs (AMD EPYC).", "searches for saddles and their ends with a learned potential, and not DFT (101 atoms): 7 s on one shared H100.", "rev-vdW-DF2 force constants of an adsorbate by finite differences in our DFT code (101 atoms): 683 s on 16 vCPUs (AMD EPYC)."]}